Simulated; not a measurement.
{"formula": "Ti2PdZn2", "space_group": "Cmmm", "property": "relaxed structure and formation energy", "method": {"name": "r²SCAN", "program": "dft", "known_error": "On alloys and other crystals with few anions or none in our tests, it missed measured formation enthalpies by 0.05 eV per atom and volumes by 1.5% on average. Its competing phases and elements may have used any of our builds. Put on one zero, their energies agreed within 0.13 meV per atom in nine of ten, but about one magnetic run in fifty ended in another state."}, "notes": ["A learned potential took the relaxation's first steps, and DFT finished it. No distortion of lower symmetry was looked for, except any that an order of spins or orbitals brings, so the crystal may be unstable against one.", "The hull is built from a list of measured and predicted phases of these elements, in the same method. Most of those were relaxed by a learned potential and then loosely by DFT, which in a few left the potential's cell as it was.", "In our tests the cohesive energies of 22 transition metals missed by 0.4 eV per atom on average, and a compound carries its elements' errors in proportion.", "The states at the Fermi level are averaged over about 0.1 eV.", "The formation energy is relative to ω-Ti (lower in r²SCAN than its usual form), fcc Pd (ferromagnetic in r²SCAN, unlike the real metal; the moments lower that metal by about 10 meV per Pd atom) and hcp Zn.", "Our list of phases has no other structure of this formula, so none was compared.", "r²SCAN can give a metal moments that are too large, or that the real one lacks, and can choose the wrong order."], "caution": "Some of these results are doubtful; see the notes after them.", "values": {"formation_energy_eV_per_atom": -0.346, "energy_above_hull_meV_per_atom": 74, "cohesive_energy_eV_per_atom": 3.63, "band_gap_eV": 0.0, "states_at_fermi_level_per_eV_per_atom": 0.61, "unenhanced_sommerfeld_coefficient_mJ_per_K2_per_mol_of_atoms": 1.45, "density_g_per_cm3": 7.29, "volume_Å3_per_atom": 15.16, "magnetic_order": "antiferromagnetic", "kind_of_order_is_decided_in_this_method": false, "net_moment_μB_per_formula_unit": 0.0, "dimensions_of_bonding": 3, "is_polar": false, "nearest_neighbours_Å": {"Zn–Zn": 2.44, "Pd–Zn": 2.59, "Ti–Ti": 2.7}, "neighbours": {"Ti": "3 Ti (1 at 2.70 and 2 at 2.83 Å), 6 Zn (4 at 2.80 and 2 at 2.88 Å) and 4 Pd at 2.85 Å", "Pd": "2 Zn at 2.59 Å, 2 Pd at 2.83 Å and 8 Ti at 2.85 Å [cuboctahedron]", "Zn": "4 Zn (2 at 2.44 and 2 at 2.83 Å), 1 Pd at 2.59 Å and 6 Ti (4 at 2.80 and 2 at 2.88 Å)"}, "lowest_mixture_of_other_formulas": [{"formula": "TiPdZn", "space_group": "P6_3/mmc", "share_of_atoms": 0.6, "formation_energy_eV_per_atom": -0.524, "structure_is_by_analogy": true}, {"formula": "TiZn", "space_group": "P4/mmm", "share_of_atoms": 0.4, "formation_energy_eV_per_atom": -0.263, "structure_is_by_analogy": true}], "energy_above_that_mixture_meV_per_atom": 74}, "structure": {"cell": {"a": 4.154, "b": 12.902, "c": 2.829}, "sites": [["Ti", "4i", 0, 0.1048, 0], ["Pd", "2c", 0.5, 0, 0.5], ["Zn", "4j", 0, 0.2996, 0.5]], "relaxed_in": "r²SCAN", "before_relaxation": {"source": "a calculated one from the Alexandria database", "space_group": "Cmmm", "cell": {"a": 4.182, "b": 13.046, "c": 2.834}, "sites": [["Ti", "4i", 0, 0.1049, 0], ["Pd", "2c", 0.5, 0, 0.5], ["Zn", "4j", 0, 0.2997, 0.5]]}}, "notes_on_the_results": {"notes": ["The magnetic order is undecided, since the lowest states are too close to rank with confidence."]}, "run_times": {"relaxation_and_ground_state": ["The learned potential PET-MAD, first guess at the structure, which DFT may not use (5 atoms): 13 s on 4 vCPUs (AMD EPYC).", "r²SCAN single point, 12 runs: from 8 s (5 atoms, 432 k-points, light settings) to 45 s (10 atoms, 216 k-points, spin-polarised, light settings) on 4 vCPUs (Intel Xeon), summing to 5.1 min.", "r²SCAN single point, 6 runs (spin-polarised): from 11 s (10 atoms, 216 k-points, light settings) to 49 s (10 atoms, 576 k-points) on 16 vCPUs (Intel Xeon), summing to 2.2 min.", "r²SCAN relaxation, 2 runs (spin-polarised): 15 s (5 atoms, 486 k-points, 6 steps) and 19 s (10 atoms, 264 k-points, 4 steps) on 16 vCPUs (Intel Xeon).", "r²SCAN single point (10 atoms, 240 k-points, spin-polarised, light settings): 44 s on 16 vCPUs (Intel Xeon).", "r²SCAN single point, 2 runs (10 atoms, spin-polarised, light settings): 85 s (240 k-points) and 85 s (216 k-points) on 4 vCPUs (Intel Xeon).", "r²SCAN single point with band energies (10 atoms, 576 k-points, bands at 402 k-points, spin-polarised): 48 s on 16 vCPUs (Intel Xeon).", "Together these used 1.7 vCPU-hours."]}}